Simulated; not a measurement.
{"formula": "ScZrMoO6", "space_group": "P4_2nm", "property": "electric field gradients and quadrupole couplings", "method": {"name": "r²SCAN+U (U = 2.7 eV on Mo)", "program": "dft", "known_error": "In our tests on 74 crystals, none a known magnet or with a U, 83 quadrupole couplings lay typically 10% from the measured ones, but small ones can be far off, and in four salts with nearly degenerate d orbitals Fe's Mössbauer splittings were mostly 1.6 to 3 times too large."}, "notes": ["The gradients are for atoms at rest. Vzz is the tensor's principal value of largest size. A coupling is the size of eQVzz/h, for the isotope's tabulated quadrupole moment Q (Stone, IAEA, INDC(NDS)-0833, 2021). A site's number counts its element's sites in the structure's order.", "The gradients are those of the magnetic state, whose order, uneven filling of the orbitals or slight distortion can give a site a gradient or an asymmetry that the structure's symmetry forbids. Where it makes a site's atoms differ, the largest is given. An NQR line leaves out the hyperfine field of that order, which would split it.", "The remaining notes are on the crystal's structure and ground state.", "The gap in r²SCAN+U may be too narrow, but a U on Mo or W can also open a gap in a crystal that is really a metal.", "r²SCAN+U can choose the wrong magnetic order, or give one to a crystal that really has none.", "A U can give moments to a compound with one d electron that really has none, as it does the metal SrVO₃, and VO₂, whose ions really pair."], "caution": "The crystal's structure or ground state is in some doubt; see the notes after the results.", "values": {"sites": {"Sc": {"Vzz_1e21_V_per_m2": 3.27, "asymmetry": 0.77, "Vzz_axis": "at right angles to c", "isotope": "45Sc", "quadrupole_coupling_size_MHz": 17.4, "highest_NQR_line_MHz": 3.49}, "Zr": {"Vzz_1e21_V_per_m2": 9.15, "asymmetry": 0.46, "isotope": "91Zr", "quadrupole_coupling_size_MHz": 39.0, "highest_NQR_line_MHz": 11.3}, "Mo": {"Vzz_1e21_V_per_m2": 6.19, "asymmetry": 0.58, "isotope": "95Mo", "quadrupole_coupling_size_MHz": 3.29, "highest_NQR_line_MHz": 0.933}, "O1": {"Vzz_1e21_V_per_m2": 3.18, "asymmetry": 0.16, "isotope": "17O", "quadrupole_coupling_size_MHz": 1.97, "highest_NQR_line_MHz": 0.588}, "O2": {"Vzz_1e21_V_per_m2": 3.4, "asymmetry": 0.22, "isotope": "17O", "quadrupole_coupling_size_MHz": 2.1, "highest_NQR_line_MHz": 0.625}, "O3": {"Vzz_1e21_V_per_m2": 1.95, "asymmetry": 0.67, "isotope": "17O", "quadrupole_coupling_size_MHz": 1.21, "highest_NQR_line_MHz": 0.337}}}, "structure": {"cell": {"a": 4.751, "c": 9.599}, "sites": [["Sc", "2a", 0, 0, 0], ["Zr", "2a", 0, 0, 0.3408], ["Mo", "2a", 0, 0, 0.6703], ["O", "4c", 0.1926, 0.1926, 0.8297], ["O", "4c", 0.1921, 0.1921, 0.509], ["O", "4c", 0.2143, 0.2143, 0.1713]], "relaxed_in": "r²SCAN+U (U = 2.7 eV on Mo)", "starting_structure": "a calculated one from the Alexandria database"}, "ground_state": {"method": "r²SCAN+U", "program": "dft", "energy_above_hull_meV_per_atom": 57, "magnetic_order": "antiferromagnetic"}, "notes_on_the_results": {"notes": ["The remaining notes are on the crystal's structure and ground state.", "The electrons with a U may settle in several states, and this is the lowest that a search found in this cell."]}, "run_times": {"this_property": ["r²SCAN+U single point with electric field gradients (36 atoms, 96 k-points, spin-polarised): 61 s on 16 vCPUs (AMD EPYC)."]}}